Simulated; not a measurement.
{"formula": "AgTe", "space_group": "Pnma", "property": "relaxed structure and ground state", "method": {"name": "vdW-DF2", "program": "VASP 6.6.1", "in_general": "The crystal is relaxed with density functional theory in VASP, a plane-wave PAW code, using vdW-DF2, a nonlocal van der Waals functional, with spin. DFT starts from a learned potential's guess (PET-MAD or PET-OMat) where that lies near the starting structure, and from the starting structure too where the guess goes far. A few collinear magnetic orders are tried wherever a moment survives, and the relaxation keeps the starting symmetry unless such an order lowers it. All this is at 0 K, for perfectly ordered crystals, without zero-point energy, spin–orbit coupling or a Hubbard U. VASP gives the energies, forces and stresses, and our own optimiser moves the atoms and the cell, with the stress corrected for the finite cutoff.", "caveats": ["Spin–orbit coupling, which is left out, may narrow or close this gap. In our tests on 257 tellurides, pooled over methods from PBE and r²SCAN to hybrids and G₀W₀, it took 0.2 eV off the gap in the median, and up to 0.6."]}, "values": {"volume_Å3_per_atom": 31.84, "density_g_per_cm3": 6.14, "formation_energy_eV_per_atom": -0.052, "band_gap_eV": 0.48, "least_direct_gap_eV": 0.52, "magnetic_order": "none"}, "structure": {"cell": {"a": 21.807, "b": 9.257, "c": 5.047}, "sites": [["Ag", "4c", 0.0589, 0.25, 0.2492], ["Ag", "4c", 0.3226, 0.25, 0.2245], ["Ag", "8d", 0.0762, -0.0337, 0.5782], ["Te", "4c", 0.2324, 0.25, 0.8077], ["Te", "4c", 0.4856, 0.25, 0.7819], ["Te", "8d", 0.1528, 0.0221, 0.0314]], "relaxed_in": "vdW-DF2", "starting_structure": "a measured one from the Crystallography Open Database", "before_relaxation": {"space_group": "Pnma", "cell": {"a": 20.1, "b": 8.882, "c": 4.614}, "sites": [["Ag", "4c", 0.0513, 0.25, 0.1669], ["Ag", "4c", 0.3442, 0.25, 0.2433], ["Ag", "8d", 0.0656, 0.0201, 0.6499], ["Te", "4c", 0.2368, 0.25, 0.851], ["Te", "4c", 0.4664, 0.25, 0.8417], ["Te", "8d", 0.1578, 0.0228, 0.0999]]}}, "measured": ["The calculation began from the structure of COD 9003495 (Bindi et al., American Mineralogist 89, 1043, 2004)."], "notes_on_the_results": {"notes": ["Relaxed AgTe: space group Pnma, 32 atoms in the primitive cell, 31.84 Å³ per atom, 6.14 g/cm³", "Neighbours: Ag1 has 4 Te (1 at 2.86, 1 at 3.12 and 2 at 3.14 Å) and 4 Ag (2 at 3.13 and 2 at 3.67 Å). Ag2 has 4 Te (1 at 2.88, 2 at 3.00 and 1 at 3.54 Å) and 2 Ag at 3.07 Å [AgTe₄, all to one side, with angles of 71, 103, 114 and 120°; 1 more Te at 4.20 Å]. Ag3 has 4 Te (2 at 2.84 to 2.88 and 2 at 3.27 to 3.36 Å) and 4 Ag at 3.07 to 3.67 Å. Te1 has 2 Ag at 2.88 and 3.54 Å and 2 Te at 2.96 Å. Te2 has 6 Ag at 2.84 to 3.36 Å. Te3 has 4 Ag at 2.88 to 3.27 Å and 1 Te at 2.96 Å.", "DFT ends in this structure from a learned potential's guess, which lay near the starting structure.", "Formation energy: −0.052 eV per atom, from fcc Ag (space group Fm-3m) and trigonal Te (space group P3_121).", "Magnetism: no moments survive from a start with parallel spins.", "Band gap (vdW-DF2): 0.48 eV, indirect, from a point near k = (0, 0, 0.33) to Γ. The least direct gap is 0.52 eV, at Γ. Spin–orbit coupling, which is left out, may narrow or close this gap. In our tests on 257 tellurides, pooled over methods from PBE and r²SCAN to hybrids and G₀W₀, it took 0.2 eV off the gap in the median, and up to 0.6. Here k is in the reciprocal axes of the conventional cell."]}, "run_times": {"this_calculation": ["The learned potential PET-MAD, first guess at the structure, which DFT may not use (32 atoms): 17 s on 4 vCPUs (Intel Xeon).", "VASP, vdW-DF2 single point, 3 runs (32 atoms): from 4.3 min (8 k-points, spin-polarised, light settings) to 14 min (48 k-points) on 32 vCPUs, summing to 32 min.", "The learned potential PET-OMat, finite-difference Hessian to precondition DFT's relaxation (32 atoms): 10 s on 4 vCPUs (Intel Xeon).", "VASP, vdW-DF2 relaxation (32 atoms, 12 k-points, 10 steps): 46 min on 32 vCPUs (Intel Xeon).", "VASP, vdW-DF2 single point with band energies (32 atoms, 24 k-points, bands at 88 k-points): 46 min on 32 vCPUs (Intel Xeon).", "Together these used 67 vCPU-hours."]}}